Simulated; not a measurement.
{"formula": "Mn3In2Sb3O14", "space_group": "C2/m", "property": "refractive index and optical absorption", "method": {"name": "r²SCAN+U by independent particles, moved to HSE06's gap, without excitons, local fields, phonons or spin–orbit coupling", "program": "dft", "known_error": "We have no test on magnets, and in our tests on 54 other crystals with direct gaps over 1.2 eV, it missed the refractive index measured below the gap by 3% on average."}, "notes": ["The onsets share the error of HSE06's gap. In our tests on 44 magnetic insulators of 3d metals, HSE06 missed the measured gap, mostly an edge of absorption, by 0.7 eV on average, and was usually too wide.", "The remaining notes are on the crystal's structure and ground state.", "In our tests on oxides of divalent Mn or Ni, the gap in r²SCAN with a U was mostly too narrow, by up to 1.8 eV.", "r²SCAN+U can choose the wrong magnetic order, or give one to a crystal that really has none."], "caution": "Some of these results are doubtful; see the notes after them.", "structure": {"cell": {"a": 12.165, "b": 7.097, "c": 7.252, "beta": 124.18}, "sites": [["Mn", "2a", 0, 0, 0], ["Mn", "2b", 0, 0.5, 0], ["Mn", "2c", 0, 0, 0.5], ["In", "4f", 0.25, 0.25, 0.5], ["Sb", "2d", 0, 0.5, 0.5], ["Sb", "4e", 0.25, 0.25, 0], ["O", "4i", 0.1271, 0, 0.3815], ["O", "4i", 0.1701, 0, 0.9372], ["O", "4i", 0.4034, 0, 0.6392], ["O", "8j", 0.119, 0.289, 0.6782], ["O", "8j", 0.1285, 0.3009, 0.0901]], "relaxed_in": "r²SCAN+U (U = 1.7 eV on Mn)", "starting_structure": "a calculated one from the Materials Project"}, "values": {"refractive_index_at_long_wavelengths": 2.0, "electronic_permittivity": 4.01, "refractive_index_at_589_nm": 2.05, "refractive_index_at_589_nm_by_polarisation": {"at 14° from c": 2.01, "at 20° from a": 2.07, "along b": 2.08}, "birefringence_at_long_wavelengths": 0.066, "birefringence_at_589_nm": 0.069, "abbe_number": null, "onset_of_direct_absorption_at_1_per_μm_eV": 2.91, "onset_above_band_gap_eV": 0.78, "onset_of_direct_absorption_at_10_per_μm_eV": 4.66, "direct_absorption_at_589_nm_per_μm": 0, "efficiency_of_an_ideal_solar_cell_0.5_μm_thick_by_direct_absorption_percent": 3.1}, "ground_state": {"method": "r²SCAN+U", "program": "dft", "energy_above_hull_meV_per_atom": 40, "magnetic_order": "ferrimagnetic", "kind_of_order_is_decided_in_this_method": false}, "notes_on_the_results": {"notes": ["Every transition is moved up by 1.10 eV, which makes the least direct gap 2.13 eV, as in HSE06. That is also its band gap.", "The transition across r²SCAN+U's least direct gap, at Γ, is forbidden or nearly so: its Kane energy 2|p|²/m is under 0.01 eV. The first transition at that point whose mean Kane energy is 1 eV or more lies 2.10 eV higher.", "Direct absorption that is under 1 per μm, but can still matter in a thick piece, begins at the least direct gap of 2.13 eV.", "Some polarisation reaches 1 per μm at 2.88 eV, and each has done so by 3.76 eV. But they don't all reach it at once until 4.07 eV.", "The mean index rises by 0.0430 from 656 to 486 nm, for an Abbe number of 24.6, which doesn't count, since the crystal absorbs at or near those wavelengths.", "Sunlight (AM1.5G) offers 11.9 mA/cm² above the band gap of 2.13 eV, of which a film 500 nm thick on a mirror, with no reflection at its front, absorbs 1.9. With only the radiative loss of a perfect absorber with that gap, a film's efficiency would be 3.1%. That is as uncertain as the absorption near the edge.", "The shift exceeds the gap that it corrects, so the strength of the absorption near the edge is uncertain. Where that absorption is strong, the index is uncertain too, even at long wavelengths. In a magnet one shift for all transitions is crude, and those within an ion's own shell, which colour many such crystals, are missing. If p, d or f levels of Sb form a band edge, spin–orbit coupling mixes them, which can brighten a weak or forbidden transition, though not one that parity forbids, and can shrink the spread between polarisations.", "The remaining notes are on the crystal's structure and ground state.", "The magnetic order is undecided, since the lowest states are too close to rank with confidence."]}, "run_times": {"this_property": ["HSE06 single point with band energies (22 atoms, 3×3×3 k-mesh, bands at 5 k-points, spin-polarised): 56 s on 16 vCPUs (AMD EPYC).", "r²SCAN+U single point with independent-particle optics, 2 runs (22 atoms, 144 k-points, spin-polarised): 43 s (1 k-point for the optics, 43 empty bands) and 17 min (75 empty bands) on 16 vCPUs (AMD EPYC).", "Together these used 5.0 vCPU-hours."]}}